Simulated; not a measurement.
{"formula": "CaHg3", "space_group": "P6_3/mmc", "property": "electric field gradients and quadrupole couplings", "method": {"name": "r²SCAN", "program": "dft", "known_error": "These runs use's own PAW data, which differ from the ground state's."}, "notes": ["The gradients are for atoms at rest. Vzz is the tensor's principal value of largest size. A coupling is the size of eQVzz/h, for the isotope's tabulated quadrupole moment Q (Stone, IAEA, INDC(NDS)-0833, 2021).", "Spin–orbit coupling is left out, which can move the gradients at and beside Hg. In our tests it moved some heavy elements' by next to nothing, and Bi's in Bi₂Se₃ by over half.", "We haven't compared a gradient at Hg with measurement, so the known error doesn't cover it."], "caution": "Some of these results are doubtful; see the notes after them.", "structure": {"cell": {"a": 6.701, "c": 5.05}, "sites": [["Ca", "2c", "1/3", "2/3", 0.25], ["Hg", "6h", 0.8381, 0.6762, 0.25]], "relaxed_in": "r²SCAN", "starting_structure": "a calculated one from the Materials Project"}, "values": {"sites": {"Ca": {"Vzz_1e21_V_per_m2": 0.01}, "Hg": {"Vzz_1e21_V_per_m2": 9.27, "asymmetry": 0.16, "Vzz_axis": "at right angles to c", "isotope": "201Hg", "quadrupole_coupling_size_MHz": 86.8, "highest_NQR_line_MHz": 43.6}}}, "ground_state": {"method": "r²SCAN", "program": "dft", "energy_above_hull_meV_per_atom": 0, "magnetic_order": "none"}, "notes_on_the_results": {"notes": ["At Ca, a coarser mesh of k-points may change the gradient by up to a quarter, or by 0.04 × 10²¹ V/m² where it is small.", "At Ca the asymmetry comes out as 0.00, and 43Ca's coupling and highest NQR line as 0.012 and 0.003 MHz. Only Vzz is given as a value, and it shows only that the gradient is near zero, since in a metal so small a one may be mostly the k-mesh's noise."]}, "run_times": {"this_property": ["r²SCAN single point with electric field gradients (8 atoms, 2,304 k-points): 80 s on 4 vCPUs (Intel Xeon).", "r²SCAN single point with electric field gradients on a coarser k-mesh as a check (8 atoms, 1,300 k-points): 31 s on 4 vCPUs (Intel Xeon).", "Together these used 7.4 vCPU-minutes."]}}